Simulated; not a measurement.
{"formula": "Ba3Ge4Si2", "space_group": "C2/m", "property": "electric field gradients and quadrupole couplings", "method": {"name": "r²SCAN", "program": "dft", "known_error": "In our tests on 74 crystals, 83 quadrupole couplings of various elements lay typically 10% from the measured ones, and within 25% four times in five, though small ones can be far off."}, "notes": ["The gradients are for atoms at rest. Vzz is the tensor's principal value of largest size. A coupling is the size of eQVzz/h, for the isotope's tabulated quadrupole moment Q (Stone, IAEA, INDC(NDS)-0833, 2021). A site's number counts its element's sites in the structure's order."], "caution": "Some of these results are doubtful; see the notes after them.", "structure": {"cell": {"a": 13.228, "b": 4.063, "c": 9.538, "beta": 98.83}, "sites": [["Ba", "2a", 0, 0, 0], ["Ba", "4i", 0.3578, 0, 0.3506], ["Ge", "4i", 0.083, 0, 0.3481], ["Ge", "4i", 0.3003, 0, 0.978], ["Si", "4i", 0.3428, 0, 0.7357]], "relaxed_in": "r²SCAN", "starting_structure": "a calculated one from the Alexandria database"}, "values": {"sites": {"Ba1": {"Vzz_1e21_V_per_m2": -7.91, "asymmetry": 0.14, "Vzz_axis": "towards a neighbouring Ge", "isotope": "137Ba", "quadrupole_coupling_size_MHz": 45.1, "highest_NQR_line_MHz": 22.6}, "Ba2": {"Vzz_1e21_V_per_m2": 2.7, "asymmetry": 0.8, "Vzz_axis": "at 60° to its shortest bond (to Si)", "isotope": "137Ba", "quadrupole_coupling_size_MHz": 15.4, "highest_NQR_line_MHz": 8.49}, "Ge1": {"Vzz_1e21_V_per_m2": 6.16, "asymmetry": 0.9, "isotope": "73Ge", "quadrupole_coupling_size_MHz": 29.2, "highest_NQR_line_MHz": 4.53}, "Ge2": {"Vzz_1e21_V_per_m2": -3.17, "asymmetry": 0.32, "isotope": "73Ge", "quadrupole_coupling_size_MHz": 15.0, "highest_NQR_line_MHz": 2.49}, "Si": {"Vzz_1e21_V_per_m2": 1.77, "asymmetry": 0.69}}}, "ground_state": {"method": "r²SCAN", "program": "dft", "energy_above_hull_meV_per_atom": 52, "magnetic_order": "none"}, "notes_on_the_results": {"notes": ["At Ge1, Ge2 and Si, a coarser mesh of k-points may change the gradient by up to a quarter, or by 0.04 × 10²¹ V/m² where it is small.", "Where the asymmetry is near 1, Vzz's sign and axis say little."]}, "run_times": {"this_property": ["r²SCAN single point with electric field gradients, 2 runs (9 atoms): 23 s (800 k-points) and 25 s (1,620 k-points) on 16 vCPUs (AMD EPYC)."]}}